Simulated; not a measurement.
{"formula": "ScHf2Fe", "space_group": "Cmcm", "property": "magnetocrystalline anisotropy and orbital moments", "method": {"name": "r²SCAN with spin–orbit coupling, in the projected form, by second variation, summed by tetrahedra", "program": "dft", "known_error": "On 20 ferromagnetic metals in our tests, given their measured structures and orders, it had the measured easy direction for 16 and the anisotropy constant within a factor of two for 10, but another order can reverse its sign. r²SCAN has no unique form for spins that can tilt. On 60 random magnets with small cells, in the DFT code but with smearing, older PAW data and coarser k-meshes, the spin–orbit part in its multicollinear form, which we trust less, differed from the projected form's by a median of 21%, and had the other sign for 6. In the projected form, second variation came within 10% of self-consistent runs for 56 of the 58 of those that had both."}, "notes": ["With so heavy an element, second variation can be a third off a self-consistent result.", "The anisotropy is for 0 K, and includes the dipolar energy. We haven't tested the orbital moments against measurements.", "The remaining notes are on the crystal's structure and ground state.", "r²SCAN puts the magnetic metals Cr, Fe and Co too low in energy beside many of their compounds, so one that has been made can seem unstable, most of all where that element is among its competing phases.", "r²SCAN can give a metal moments that are too large, or that the real one lacks, and can choose the wrong order."], "values": {"anisotropy_constant_MJ_per_m3": 2.2, "anisotropy_energy_meV_per_magnetic_atom": 1.1, "easy_axis": "c", "hard_axis": "b", "direction_is_clear_of_the_k_point_error": true, "orbital_moments_μB": {"spins along c": {"Sc": 0.008, "Hf": -0.035, "Fe": 0.02}, "spins along a": {"Sc": -0.009, "Hf": -0.011, "Fe": 0.033}}}, "structure": {"cell": {"a": 3.387, "b": 11.139, "c": 8.391}, "sites": [["Sc", "4c", 0, 0.0615, 0.25], ["Hf", "8f", 0, 0.3595, 0.0595], ["Fe", "4c", 0, 0.7546, 0.25]], "relaxed_in": "r²SCAN", "starting_structure": "a calculated one from the Alexandria database"}, "ground_state": {"method": "r²SCAN", "program": "dft", "energy_above_hull_meV_per_atom": 111, "magnetic_order": "antiferromagnetic"}, "notes_on_the_results": {"notes": ["In the calculated order, spins are parallel out to 3.39 Å, and opposed in all of the Fe–Fe pairs at 4.53 Å and in all at 5.82 Å. The real crystal's pattern can be another.", "Spin–orbit coupling is added to the collinear state by second variation. In r²SCAN the spin moments within atomic spheres are Sc ±0.05, Hf ±0.15, Fe ±1.70 μB.", "The easiest direction is c. Spins along a cost 1.09 meV per magnetic atom more, and along b, the hardest, 1.78. The barrier between the first two is K = 2.20 MJ/m³, to within about 0.13 from the k-points and how they are summed.", "In meV per magnetic atom, the energy along a less that along c is made of +1.13 from spin–orbit coupling in second variation with smearing, −0.04 from removing the smearing and −0.01 from the dipolar fields between the atoms (without a sample's shape). Half the change in each element's spin–orbit energy is Sc −0.05, Hf +1.12, Fe +0.10. That splits what two elements cause together equally between them, and would add up to the first part if second order were exact.", "Orbital moments are means over a site's atoms, projected on orthogonalised (Löwdin) atomic orbitals, in second variation, and positive where parallel to the atom's spin.", "The dipolar part is summed over the spin density of the run without spin–orbit coupling. It leaves out each atom's field on itself, taking an atom to be all the points that lie nearest to it.", "In its projected form, r²SCAN sees the spin density only along the direction that is being tested, so a tilt of the spins away from that direction has no exchange field.", "The finest k-mesh has 1,296 points. The directions' energies are summed on it by tetrahedra, which have no smearing but converge more slowly with the k-mesh. The density, the spin and orbital moments and the elements' shares have a Gaussian smearing of 0.1 eV. The PAW data and the cutoff, of 561 eV, are the defaults of the DFT code."]}, "run_times": {"this_property": ["r²SCAN single point (16 atoms, 162 k-points, spin-polarised): 54 s on 8 vCPUs (Intel Xeon).", "NumPy and SciPy, dipolar sum over the spin density: 7 s on 8 vCPUs (Intel Xeon).", "r²SCAN single point with force-theorem magnetic anisotropy, continued from the converged state (16 atoms, 162 k-points, 1,296-point k-mesh for the non-self-consistent bands, spin-polarised): 9.3 min on 8 vCPUs (Intel Xeon).", "Together these used 83 vCPU-minutes."]}}